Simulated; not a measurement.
{"formula": "Ni3P2Se8", "space_group": "P-3m1", "property": "lattice thermal conductivity", "of": {"temperature_K": 300}, "method": {"name": "the phonons' Boltzmann equation with three-phonon, four-phonon and isotope scattering, and wave-like tunnelling between branches, on forces from r²SCAN+rVV10", "program": "The DFT code, phono3py 4.13 and FourPhonon 1.3, with our own scripts for the force constants", "known_error": "In our test of r²SCAN+rVV10 near 300 K on 14 crystals of layers or chains, and none of molecules, it was typically a factor of 1.4 from the measured value, and mostly too high."}, "notes": ["The crystal is taken as perfectly ordered, and any mixing of its elements on one kind of site, as in a solid solution, would usually lower the conductivity, and greatly if their masses differ widely.", "The conductivity is a mean over directions, for the perfect lattice as it is at 0 K, whether or not that survives to this temperature.", "The force constants were fitted to the forces in 88 randomly displaced supercells, with Born charges found by perturbation theory with r²SCAN.", "Across weak bonds the value is the least sure: in three layered crystals, other random supercells moved it by 11 to 24%, and the ratio of the best direction to the worst by up to 37%.", "The strongest bonds set the cubic forces' share, which says little of a loosely held atom.", "The carriers' medians are weighted by the heat that each mode carries, and that of the free path needn't be the product of the other two. These medians follow whichever modes still carry the heat, so more scattering can raise them.", "Branches are counted from the lowest at each wavevector.", "The phonons' mesh has 729 wavevectors, and a listed mode's share of the heat is that of all its equivalent wavevectors together. The modes nearest Γ also stand for the longer waves that the mesh misses, so their shares, and those of the lowest frequencies, depend on the mesh.", "Tunnelling between branches is in the conductivity, and is left out of the shares of the heat and of the medians.", "An element's sites are numbered in the order in which the structure lists them.", "Wavevectors q are in the reciprocal axes of the conventional cell."], "caution": "The crystal's structure or ground state is in some doubt; see the notes after the results.", "values": {"conductivity_W_per_m_K": 1.8, "conductivity_by_axis_W_per_m_K": {"a": 1.9, "b": 1.9, "c": 1.4}, "isotopically_pure_conductivity_W_per_m_K": 1.8, "conductivity_in_100_nm_grains_W_per_m_K": 1.2, "conductivity_by_axis_within_one_100_nm_grain_W_per_m_K": {"a": 1.4, "b": 1.4, "c": 0.97}, "frequency_below_which_heat_is_carried_in_100_nm_grains_cm-1": {"50%": 32, "90%": 123}, "percent_of_heat_by_the_lowest_three_branches_in_100_nm_grains": 73, "lattice_thermal_diffusivity_mm2_per_s": 1.1, "isochoric_heat_capacity_MJ_per_m3_K": 1.6, "heat_carriers": {"median_free_path_nm": 29, "median_speed_km_per_s": 1.6, "median_lifetime_ps": 17, "percent_of_heat_capacity_that_carries_half_the_heat": 1.1}, "frequency_below_which_heat_is_carried_cm-1": {"50%": 28, "90%": 100}, "percent_of_heat_by_frequency_cm-1": {"0 to 20": 33, "20 to 40": 41, "40 to 60": 9, "60 to 80": 6, "80 to 100": 2, "100 to 120": 2, "120 to 140": 4, "over 140": 4}, "percent_of_heat_by_branch": {"1": 28, "2": 30, "3": 23, "4": 1, "5": 1, "6": 1, "7 to 39": 16}, "modes_that_carry_the_most_heat": [{"branch": 3, "at": "q = (1/9, 0, 0)", "equivalent_wavevectors": 6, "frequency_cm-1": 17, "speed_km_per_s": 2.8, "lifetime_ps": 58, "percent_of_heat": 5.4}, {"branch": 2, "at": "q = (1/9, 0, 0)", "equivalent_wavevectors": 6, "frequency_cm-1": 11, "speed_km_per_s": 1.9, "lifetime_ps": 88, "percent_of_heat": 3.7}, {"branch": 1, "at": "q = (1/9, 0, 0)", "equivalent_wavevectors": 6, "frequency_cm-1": 9, "speed_km_per_s": 1.6, "lifetime_ps": 96, "percent_of_heat": 2.8}, {"branch": 1, "at": "q = (0, 1/9, 1/9)", "equivalent_wavevectors": 6, "frequency_cm-1": 10, "speed_km_per_s": 1.5, "lifetime_ps": 110, "percent_of_heat": 2.4}, {"branch": 2, "at": "q = (0, 1/9, 1/9)", "equivalent_wavevectors": 6, "frequency_cm-1": 15, "speed_km_per_s": 1.8, "lifetime_ps": 58, "percent_of_heat": 2.0}, {"branch": 1, "at": "q = (1/9, 1/9, 1/9)", "equivalent_wavevectors": 12, "frequency_cm-1": 16, "speed_km_per_s": 1.7, "lifetime_ps": 41, "percent_of_heat": 2.0}, {"branch": 3, "at": "q = (1/9, 0, 1/9)", "equivalent_wavevectors": 6, "frequency_cm-1": 24, "speed_km_per_s": 2.8, "lifetime_ps": 23, "percent_of_heat": 1.9}, {"branch": 2, "at": "q = (1/9, 0, 1/9)", "equivalent_wavevectors": 6, "frequency_cm-1": 13, "speed_km_per_s": 1.8, "lifetime_ps": 59, "percent_of_heat": 1.9}], "heat_capacity_weighted_anharmonic_linewidth_percent_of_frequency": 1.4, "cubic_forces_at_classical_thermal_displacements_percent_of_harmonic": 20, "four_phonon_percent_of_heat_carrying_phonons_scattering": 6, "tunnelling_percent_of_conductivity": 5}, "structure": {"cell": {"a": 7.163, "c": 6.929}, "sites": [["Ni", "3e", 0.5, 0, 0], ["P", "2d", "1/3", "2/3", 0.3543], ["Se", "2d", "1/3", "2/3", 0.6555], ["Se", "6i", 0.179, 0.821, 0.1753]], "relaxed_in": "r²SCAN+rVV10", "starting_structure": "a calculated one from the Open Quantum Materials Database"}, "ground_state": {"method": "r²SCAN+rVV10", "program": "dft", "energy_above_hull_meV_per_atom": 121, "magnetic_order": "none"}, "notes_on_the_results": {"notes": ["The conductivity would be 10% higher without four-phonon scattering, and 1% lower in the relaxation-time approximation.", "Our own correction for the longest sound waves, which phono3py's mesh samples poorly, gives 12% of the conductivity.", "The grains' walls are taken to scatter every phonon. The conductivity in grains includes 0.08 W/(m K) of tunnelling, which was calculated again with the walls' scattering added to the modes' widths. The values by axis within one grain include tunnelling.", "Tunnelling isn't calculated again for the mean values without four-phonon scattering and with one isotope of each element, but is held at 0.08 W/(m K).", "By the fitted force constants, the lowest optical mode at Γ is 60 cm⁻¹, moving the atoms mostly perpendicular to c, with 84% of its kinetic energy on Se (64% on Se1 and 21% on Se2) and 16% on Ni; and the lowest mode of the waves that double the cell, at L, is 29 cm⁻¹, with 75% of its kinetic energy on Se (56% on Se2 and 19% on Se1) and 17% on Ni. Under 40 cm⁻¹ the fit can be off by tens of cm⁻¹, and can hide a weak instability. A mode can be low because its atoms are heavy, so these shares needn't show which atom is held most loosely.", "A separate calculation of its harmonic spectrum, by frozen waves, found no imaginary mode at its own wavevectors.", "The remaining notes are on the crystal's structure and ground state.", "At its size, the gap in r²SCAN+rVV10 is typically 20 to 40% too narrow, by our tests, and can be under half the real one."]}, "run_times": {"this_property": ["Drawing of randomly displaced supercells: 1 s on 4 vCPUs (AMD EPYC).", "r²SCAN+rVV10 single point, 92 runs: from 7 s (39 atoms, 2×2×2 k-mesh) to 59 s (65 atoms, 2×2×2 k-mesh) on 16 vCPUs, summing to 31 min.", "r²SCAN DFPT permittivity and Born charges with their ground state (13 atoms, 144 k-points, further k-points of its own for the field's response): 93 s on 16 vCPUs (Intel Xeon).", "phono3py and FourPhonon, phonon Boltzmann transport with three-phonon scattering and randomly sampled four-phonon processes, after a fit of force constants to given forces (13 atoms, 729 three-phonon q-points): 4.0 min on 16 vCPUs (AMD EPYC).", "Together these used 9.8 vCPU-hours."]}}